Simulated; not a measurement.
{"formula": "Zr7O11N2", "space_group": "P1", "property": "Raman spectrum", "method": {"name": "harmonic modes at Γ, from force constants, Born charges and Raman tensors by perturbation theory in r²SCAN, with Placzek's formula for a powder's areas at 532 nm and 300 K, off resonance", "program": "The DFT code, with our own scripts for the modes, their symmetries and their areas", "known_error": "In our tests on 40 insulators, half of 110 measured Raman lines were met within 1.4%, and nine in ten within 7%; the line of largest area was the one that is measured strongest in 8 of 10 crystals (whose spectra we took from memory), and no efficiency was set against a measured one."}, "notes": ["Strongest means of largest area. Widths aren't calculated, and a narrow line may stand taller.", "Only a few kinds of bond are examined in naming a mode's motion, so it may also stretch others.", "Polar modes are given at their transverse frequencies, with only the Raman area that is scattered within about 15 cm⁻¹ of those. Their longitudinal and oblique waves scatter at other frequencies, and are left out of the lines, the total and the shares.", "Stability away from Γ wasn't calculated.", "The remaining notes are on the crystal's structure and ground state.", "The gap in r²SCAN is typically 20 to 30% too narrow, by our tests."], "caution": "Some of these results are doubtful; see the notes after them.", "structure": {"cell": {"a": 8.08, "b": 8.09, "c": 8.12, "alpha": 72.8, "beta": 72.28, "gamma": 72.46}, "sites": [["Zr", "1a", 0, 0, 0], ["Zr", "1a", 0.0128, 0.8403, 0.6352], ["Zr", "1a", 0.0834, 0.5769, 0.284], ["Zr", "1a", 0.1568, 0.3866, 0.9206], ["Zr", "1a", 0.2127, 0.1876, 0.5854], ["Zr", "1a", 0.3302, 0.9456, 0.2369], ["Zr", "1a", 0.3958, 0.6948, 0.8932], ["Zr", "1a", 0.4401, 0.5077, 0.5375], ["Zr", "1a", 0.5212, 0.317, 0.1823], ["Zr", "1a", 0.6052, 0.1012, 0.7932], ["Zr", "1a", 0.6917, 0.8857, 0.4111], ["Zr", "1a", 0.7474, 0.702, 0.0441], ["Zr", "1a", 0.8064, 0.491, 0.7146], ["Zr", "1a", 0.893, 0.2254, 0.3389], ["O", "1a", 0.1144, 0.0537, 0.4419], ["O", "1a", 0.1201, 0.144, 0.1164], ["O", "1a", 0.2007, 0.9408, 0.7674], ["O", "1a", 0.2087, 0.8007, 0.1162], ["O", "1a", 0.2517, 0.7353, 0.4468], ["O", "1a", 0.2734, 0.5959, 0.7648], ["O", "1a", 0.2855, 0.4717, 0.0779], ["O", "1a", 0.308, 0.4175, 0.392], ["O", "1a", 0.442, 0.0655, 0.4048], ["O", "1a", 0.4829, 0.1453, 0.0586], ["O", "1a", 0.5147, 0.871, 0.9381], ["O", "1a", 0.5668, 0.7644, 0.2734], ["O", "1a", 0.5793, 0.7004, 0.6296], ["O", "1a", 0.6401, 0.3881, 0.3508], ["O", "1a", 0.6489, 0.351, 0.6932], ["O", "1a", 0.7791, 0.1266, 0.1886], ["O", "1a", 0.8849, 0.7921, 0.1945], ["O", "1a", 0.9213, 0.6901, 0.509], ["O", "1a", 0.9503, 0.5985, 0.8249], ["O", "1a", 0.9504, 0.4746, 0.1572], ["O", "1a", 0.9843, 0.3671, 0.4853], ["O", "1a", 0.9962, 0.263, 0.8232], ["N", "1a", 0.3509, 0.2653, 0.7179], ["N", "1a", 0.6274, 0.5181, 0.9774], ["N", "1a", 0.7751, 0.0211, 0.5471], ["N", "1a", 0.8458, 0.9315, 0.8737]], "relaxed_in": "r²SCAN", "starting_structure": "a calculated one from the Materials Project"}, "values": {"lines_allowed_by_symmetry": 117, "strongest_line_cm-1": 106, "strongest_line_percent_of_area": 5, "strongest_line_efficiency_1e-9_per_cm_per_sr": 63, "total_efficiency_1e-9_per_cm_per_sr": 1400, "lines": [{"frequency_cm-1": 82, "symmetry": "A", "area_percent_of_strongest": 52, "kinetic_energy_and_motion": "Zr 74%, O 25%"}, {"frequency_cm-1": 93, "symmetry": "A", "area_percent_of_strongest": 23, "kinetic_energy_and_motion": "Zr 77%, O 22%"}, {"frequency_cm-1": 96, "symmetry": "A", "area_percent_of_strongest": 20, "kinetic_energy_and_motion": "Zr 81%, O 18%"}, {"frequency_cm-1": 106, "symmetry": "A", "area_percent_of_strongest": 100, "kinetic_energy_and_motion": "Zr 75%, O 24%"}, {"frequency_cm-1": 114, "symmetry": "A", "area_percent_of_strongest": 45, "kinetic_energy_and_motion": "Zr 76%, O 24%"}, {"frequency_cm-1": 115, "symmetry": "A", "area_percent_of_strongest": 15, "kinetic_energy_and_motion": "Zr 88%"}, {"frequency_cm-1": 117, "symmetry": "A", "area_percent_of_strongest": 16, "kinetic_energy_and_motion": "Zr 80%, O 18%"}, {"frequency_cm-1": 123, "symmetry": "A", "area_percent_of_strongest": 17, "kinetic_energy_and_motion": "Zr 90%"}, {"frequency_cm-1": 127, "symmetry": "A", "area_percent_of_strongest": 8, "kinetic_energy_and_motion": "Zr 86%"}, {"frequency_cm-1": 136, "symmetry": "A", "area_percent_of_strongest": 20, "kinetic_energy_and_motion": "Zr 91%"}, {"frequency_cm-1": 139, "symmetry": "A", "area_percent_of_strongest": 8, "kinetic_energy_and_motion": "Zr 93%"}, {"frequency_cm-1": 144, "symmetry": "A", "area_percent_of_strongest": 5, "kinetic_energy_and_motion": "Zr 91%"}, {"frequency_cm-1": 147, "symmetry": "A", "area_percent_of_strongest": 19, "kinetic_energy_and_motion": "Zr 87%"}, {"frequency_cm-1": 152, "symmetry": "A", "area_percent_of_strongest": 14, "kinetic_energy_and_motion": "Zr 91%"}, {"frequency_cm-1": 156, "symmetry": "A", "area_percent_of_strongest": 10, "kinetic_energy_and_motion": "Zr 92%"}, {"frequency_cm-1": 157, "symmetry": "A", "area_percent_of_strongest": 28, "kinetic_energy_and_motion": "Zr 94%"}, {"frequency_cm-1": 164, "symmetry": "A", "area_percent_of_strongest": 6, "kinetic_energy_and_motion": "Zr 85%, O 15%"}, {"frequency_cm-1": 167, "symmetry": "A", "area_percent_of_strongest": 20, "kinetic_energy_and_motion": "Zr 87%"}, {"frequency_cm-1": 171, "symmetry": "A", "area_percent_of_strongest": 22, "kinetic_energy_and_motion": "Zr 71%, O 28%"}, {"frequency_cm-1": 172, "symmetry": "A", "area_percent_of_strongest": 26, "kinetic_energy_and_motion": "Zr 84%"}, {"frequency_cm-1": 176, "symmetry": "A", "area_percent_of_strongest": 9, "kinetic_energy_and_motion": "Zr 88%"}, {"frequency_cm-1": 181, "symmetry": "A", "area_percent_of_strongest": 12, "kinetic_energy_and_motion": "Zr 68%, O 31%"}, {"frequency_cm-1": 186, "symmetry": "A", "area_percent_of_strongest": 10, "kinetic_energy_and_motion": "Zr 76%, O 23%"}, {"frequency_cm-1": 194, "symmetry": "A", "area_percent_of_strongest": 11, "kinetic_energy_and_motion": "Zr 71%, O 28%"}, {"frequency_cm-1": 200, "symmetry": "A", "area_percent_of_strongest": 18, "kinetic_energy_and_motion": "Zr 81%, O 17%"}, {"frequency_cm-1": 206, "symmetry": "A", "area_percent_of_strongest": 21, "kinetic_energy_and_motion": "Zr 63%, O 35%"}, {"frequency_cm-1": 212, "symmetry": "A", "area_percent_of_strongest": 24, "kinetic_energy_and_motion": "Zr 51%, O 49%"}, {"frequency_cm-1": 218, "symmetry": "A", "area_percent_of_strongest": 8, "kinetic_energy_and_motion": "Zr 64%, O 34%"}, {"frequency_cm-1": 223, "symmetry": "A", "area_percent_of_strongest": 12, "kinetic_energy_and_motion": "Zr 75%, O 24%"}, {"frequency_cm-1": 229, "symmetry": "A", "area_percent_of_strongest": 19, "kinetic_energy_and_motion": "O 52%, Zr 47%"}, {"frequency_cm-1": 236, "symmetry": "A", "area_percent_of_strongest": 13, "kinetic_energy_and_motion": "Zr 51%, O 48%"}, {"frequency_cm-1": 238, "symmetry": "A", "area_percent_of_strongest": 14, "kinetic_energy_and_motion": "Zr 55%, O 42%"}, {"frequency_cm-1": 242, "symmetry": "A", "area_percent_of_strongest": 22, "kinetic_energy_and_motion": "Zr 51%, O 46%"}, {"frequency_cm-1": 248, "symmetry": "A", "area_percent_of_strongest": 19, "kinetic_energy_and_motion": "Zr 50%, O 46%"}, {"frequency_cm-1": 253, "symmetry": "A", "area_percent_of_strongest": 37, "kinetic_energy_and_motion": "Zr 55%, O 42%"}, {"frequency_cm-1": 257, "symmetry": "A", "area_percent_of_strongest": 21, "kinetic_energy_and_motion": "O 55%, Zr 41%"}, {"frequency_cm-1": 259, "symmetry": "A", "area_percent_of_strongest": 24, "kinetic_energy_and_motion": "Zr 68%, O 31%"}, {"frequency_cm-1": 268, "symmetry": "A", "area_percent_of_strongest": 20, "kinetic_energy_and_motion": "O 55%, Zr 44%"}, {"frequency_cm-1": 270, "symmetry": "A", "area_percent_of_strongest": 58, "kinetic_energy_and_motion": "O 48%, Zr 47%"}, {"frequency_cm-1": 274, "symmetry": "A", "area_percent_of_strongest": 34, "kinetic_energy_and_motion": "Zr 56%, O 43%"}, {"frequency_cm-1": 280, "symmetry": "A", "area_percent_of_strongest": 13, "kinetic_energy_and_motion": "Zr 57%, O 40%"}, {"frequency_cm-1": 283, "symmetry": "A", "area_percent_of_strongest": 12, "kinetic_energy_and_motion": "Zr 60%, O 38%"}, {"frequency_cm-1": 288, "symmetry": "A", "area_percent_of_strongest": 15, "kinetic_energy_and_motion": "Zr 70%, O 27%"}, {"frequency_cm-1": 292, "symmetry": "A", "area_percent_of_strongest": 13, "kinetic_energy_and_motion": "Zr 60%, O 36%"}, {"frequency_cm-1": 295, "symmetry": "A", "area_percent_of_strongest": 31, "kinetic_energy_and_motion": "Zr 50%, O 46%"}, {"frequency_cm-1": 296, "symmetry": "A", "area_percent_of_strongest": 10, "kinetic_energy_and_motion": "Zr 59%, O 39%"}, {"frequency_cm-1": 297, "symmetry": "A", "area_percent_of_strongest": 16, "kinetic_energy_and_motion": "O 54%, Zr 43%"}, {"frequency_cm-1": 301, "symmetry": "A", "area_percent_of_strongest": 13, "kinetic_energy_and_motion": "O 50%, Zr 46%"}, {"frequency_cm-1": 311, "symmetry": "A", "area_percent_of_strongest": 18, "kinetic_energy_and_motion": "O 54%, Zr 44%"}, {"frequency_cm-1": 315, "symmetry": "A", "area_percent_of_strongest": 14, "kinetic_energy_and_motion": "O 58%, Zr 40%"}, {"frequency_cm-1": 316, "symmetry": "A", "area_percent_of_strongest": 10, "kinetic_energy_and_motion": "O 57%, Zr 40%"}, {"frequency_cm-1": 323, "symmetry": "A", "area_percent_of_strongest": 8, "kinetic_energy_and_motion": "O 66%, Zr 33%; stretches Zr–O"}, {"frequency_cm-1": 325, "symmetry": "A", "area_percent_of_strongest": 5, "kinetic_energy_and_motion": "O 63%, Zr 33%"}, {"frequency_cm-1": 331, "symmetry": "A", "area_percent_of_strongest": 10, "kinetic_energy_and_motion": "O 62%, Zr 29%; stretches Zr–O"}, {"frequency_cm-1": 333, "symmetry": "A", "area_percent_of_strongest": 12, "kinetic_energy_and_motion": "O 65%, Zr 32%; stretches Zr–O"}, {"frequency_cm-1": 335, "symmetry": "A", "area_percent_of_strongest": 26, "kinetic_energy_and_motion": "O 73%, Zr 24%; stretches Zr–O"}, {"frequency_cm-1": 340, "symmetry": "A", "area_percent_of_strongest": 13, "kinetic_energy_and_motion": "O 64%, Zr 25%"}, {"frequency_cm-1": 345, "symmetry": "A", "area_percent_of_strongest": 9, "kinetic_energy_and_motion": "O 73%, Zr 25%; stretches Zr–O"}, {"frequency_cm-1": 354, "symmetry": "A", "area_percent_of_strongest": 10, "kinetic_energy_and_motion": "O 78%; stretches Zr–O"}, {"frequency_cm-1": 358, "symmetry": "A", "area_percent_of_strongest": 8, "kinetic_energy_and_motion": "O 76%, Zr 19%; stretches Zr–O"}, {"frequency_cm-1": 363, "symmetry": "A", "area_percent_of_strongest": 18, "kinetic_energy_and_motion": "O 70%, Zr 17%; stretches Zr–O"}, {"frequency_cm-1": 365, "symmetry": "A", "area_percent_of_strongest": 10, "kinetic_energy_and_motion": "O 78%; stretches Zr–O"}, {"frequency_cm-1": 374, "symmetry": "A", "area_percent_of_strongest": 15, "kinetic_energy_and_motion": "O 73%, N 17%; stretches Zr–O"}, {"frequency_cm-1": 377, "symmetry": "A", "area_percent_of_strongest": 15, "kinetic_energy_and_motion": "O 79%; stretches Zr–O"}, {"frequency_cm-1": 386, "symmetry": "A", "area_percent_of_strongest": 51, "kinetic_energy_and_motion": "O 78%; stretches Zr–O"}, {"frequency_cm-1": 392, "symmetry": "A", "area_percent_of_strongest": 30, "kinetic_energy_and_motion": "O 68%, N 23%; stretches Zr–O"}, {"frequency_cm-1": 396, "symmetry": "A", "area_percent_of_strongest": 34, "kinetic_energy_and_motion": "O 76%; stretches Zr–O"}, {"frequency_cm-1": 400, "symmetry": "A", "area_percent_of_strongest": 14, "kinetic_energy_and_motion": "O 76%; stretches Zr–O"}, {"frequency_cm-1": 406, "symmetry": "A", "area_percent_of_strongest": 12, "kinetic_energy_and_motion": "O 74%; stretches Zr–O"}, {"frequency_cm-1": 412, "symmetry": "A", "area_percent_of_strongest": 14, "kinetic_energy_and_motion": "O 81%; stretches Zr–O"}, {"frequency_cm-1": 416, "symmetry": "A", "area_percent_of_strongest": 5, "kinetic_energy_and_motion": "O 75%; stretches Zr–O"}, {"frequency_cm-1": 424, "symmetry": "A", "area_percent_of_strongest": 10, "kinetic_energy_and_motion": "O 81%; stretches Zr–O"}, {"frequency_cm-1": 427, "symmetry": "A", "area_percent_of_strongest": 8, "kinetic_energy_and_motion": "O 68%, N 21%"}, {"frequency_cm-1": 435, "symmetry": "A", "area_percent_of_strongest": 22, "kinetic_energy_and_motion": "O 83%; stretches Zr–O"}, {"frequency_cm-1": 442, "symmetry": "A", "area_percent_of_strongest": 25, "kinetic_energy_and_motion": "O 84%; stretches Zr–O"}, {"frequency_cm-1": 448, "symmetry": "A", "area_percent_of_strongest": 25, "kinetic_energy_and_motion": "O 75%, N 19%; stretches Zr–O"}, {"frequency_cm-1": 456, "symmetry": "A", "area_percent_of_strongest": 17, "kinetic_energy_and_motion": "O 84%; stretches Zr–O"}, {"frequency_cm-1": 460, "symmetry": "A", "area_percent_of_strongest": 7, "kinetic_energy_and_motion": "O 78%, N 18%; stretches Zr–O"}, {"frequency_cm-1": 464, "symmetry": "A", "area_percent_of_strongest": 4, "kinetic_energy_and_motion": "O 86%; stretches Zr–O"}, {"frequency_cm-1": 467, "symmetry": "A", "area_percent_of_strongest": 12, "kinetic_energy_and_motion": "O 86%; stretches Zr–O"}, {"frequency_cm-1": 475, "symmetry": "A", "area_percent_of_strongest": 18, "kinetic_energy_and_motion": "O 86%; stretches Zr–O"}, {"frequency_cm-1": 478, "symmetry": "A", "area_percent_of_strongest": 21, "kinetic_energy_and_motion": "O 89%; stretches Zr–O"}, {"frequency_cm-1": 486, "symmetry": "A", "area_percent_of_strongest": 25, "kinetic_energy_and_motion": "O 73%, N 24%; stretches Zr–O"}, {"frequency_cm-1": 489, "symmetry": "A", "area_percent_of_strongest": 25, "kinetic_energy_and_motion": "O 71%, N 26%; stretches Zr–O"}, {"frequency_cm-1": 497, "symmetry": "A", "area_percent_of_strongest": 20, "kinetic_energy_and_motion": "O 74%, N 25%; stretches Zr–O"}, {"frequency_cm-1": 503, "symmetry": "A", "area_percent_of_strongest": 13, "kinetic_energy_and_motion": "O 86%; stretches Zr–O"}, {"frequency_cm-1": 504, "symmetry": "A", "area_percent_of_strongest": 31, "kinetic_energy_and_motion": "O 86%; stretches Zr–O"}, {"frequency_cm-1": 516, "symmetry": "A", "area_percent_of_strongest": 11, "kinetic_energy_and_motion": "O 76%, N 19%; stretches Zr–O"}, {"frequency_cm-1": 519, "symmetry": "A", "area_percent_of_strongest": 66, "kinetic_energy_and_motion": "O 72%, N 27%"}, {"frequency_cm-1": 526, "symmetry": "A", "area_percent_of_strongest": 23, "kinetic_energy_and_motion": "O 72%, N 27%; stretches Zr–O"}, {"frequency_cm-1": 533, "symmetry": "A", "area_percent_of_strongest": 9, "kinetic_energy_and_motion": "O 74%, N 23%; stretches Zr–O"}, {"frequency_cm-1": 537, "symmetry": "A", "area_percent_of_strongest": 20, "kinetic_energy_and_motion": "O 85%; stretches Zr–O"}, {"frequency_cm-1": 544, "symmetry": "A", "area_percent_of_strongest": 27, "kinetic_energy_and_motion": "O 79%, N 19%; stretches Zr–O"}, {"frequency_cm-1": 544, "symmetry": "A", "area_percent_of_strongest": 32, "kinetic_energy_and_motion": "O 68%, N 29%"}, {"frequency_cm-1": 553, "symmetry": "A", "area_percent_of_strongest": 42, "kinetic_energy_and_motion": "O 78%, N 20%; stretches Zr–O"}, {"frequency_cm-1": 561, "symmetry": "A", "area_percent_of_strongest": 27, "kinetic_energy_and_motion": "O 89%; stretches Zr–O"}, {"frequency_cm-1": 570, "symmetry": "A", "area_percent_of_strongest": 4, "kinetic_energy_and_motion": "O 91%; stretches Zr–O"}, {"frequency_cm-1": 577, "symmetry": "A", "area_percent_of_strongest": 3, "kinetic_energy_and_motion": "O 88%; stretches Zr–O"}, {"frequency_cm-1": 584, "symmetry": "A", "area_percent_of_strongest": 17, "kinetic_energy_and_motion": "O 78%, N 21%; stretches Zr–O"}, {"frequency_cm-1": 585, "symmetry": "A", "area_percent_of_strongest": 43, "kinetic_energy_and_motion": "O 85%; stretches Zr–O"}, {"frequency_cm-1": 598, "symmetry": "A", "area_percent_of_strongest": 44, "kinetic_energy_and_motion": "O 79%, N 20%; stretches Zr–O"}, {"frequency_cm-1": 601, "symmetry": "A", "area_percent_of_strongest": 39, "kinetic_energy_and_motion": "O 75%, N 23%; stretches Zr–O"}, {"frequency_cm-1": 605, "symmetry": "A", "area_percent_of_strongest": 12, "kinetic_energy_and_motion": "O 69%, N 29%; stretches Zr–O"}, {"frequency_cm-1": 611, "symmetry": "A", "area_percent_of_strongest": 26, "kinetic_energy_and_motion": "O 88%; stretches Zr–O"}, {"frequency_cm-1": 623, "symmetry": "A", "area_percent_of_strongest": 6, "kinetic_energy_and_motion": "O 66%, N 32%; stretches Zr–O"}, {"frequency_cm-1": 660, "symmetry": "A", "area_percent_of_strongest": 4, "kinetic_energy_and_motion": "O 77%, N 20%; stretches Zr–O"}, {"frequency_cm-1": 664, "symmetry": "A", "area_percent_of_strongest": 4, "kinetic_energy_and_motion": "O 68%, N 29%; stretches Zr–O"}, {"frequency_cm-1": 675, "symmetry": "A", "area_percent_of_strongest": 6, "kinetic_energy_and_motion": "O 78%, N 19%; stretches Zr–O"}, {"frequency_cm-1": 679, "symmetry": "A", "area_percent_of_strongest": 7, "kinetic_energy_and_motion": "O 74%, N 23%; stretches Zr–O"}, {"frequency_cm-1": 684, "symmetry": "A", "area_percent_of_strongest": 7, "kinetic_energy_and_motion": "O 87%; stretches Zr–O"}, {"frequency_cm-1": 691, "symmetry": "A", "area_percent_of_strongest": 4, "kinetic_energy_and_motion": "O 72%, N 24%; stretches Zr–O"}, {"frequency_cm-1": 707, "symmetry": "A", "area_percent_of_strongest": 7, "kinetic_energy_and_motion": "O 63%, N 33%; stretches Zr–O"}, {"frequency_cm-1": 708, "symmetry": "A", "area_percent_of_strongest": 10, "kinetic_energy_and_motion": "O 72%, N 24%; stretches Zr–O"}, {"frequency_cm-1": 713, "symmetry": "A", "area_percent_of_strongest": 3, "kinetic_energy_and_motion": "O 62%, N 34%; stretches Zr–O"}, {"frequency_cm-1": 723, "symmetry": "A", "area_percent_of_strongest": 8, "kinetic_energy_and_motion": "O 76%, N 20%; stretches Zr–O"}, {"frequency_cm-1": 734, "symmetry": "A", "area_percent_of_strongest": 6, "kinetic_energy_and_motion": "O 53%, N 43%"}, {"frequency_cm-1": 780, "symmetry": "A", "area_percent_of_strongest": 15, "kinetic_energy_and_motion": "O 55%, N 43%; stretches Zr–O and Zr–N"}], "optical_modes_by_where_symmetry_allows_them": {"Raman and infrared": "117A"}, "mean_electronic_permittivity": 5.54}, "ground_state": {"method": "r²SCAN", "program": "dft", "energy_above_hull_meV_per_atom": 36, "magnetic_order": "none"}, "notes_on_the_results": {"notes": ["The line at 519 cm⁻¹ is 66% as strong as the strongest, so the calculation's error could make them change places.", "In the vibration at 106 cm⁻¹, with the largest move of an atom taken as 0.1 Å, the first-order changes of length include −0.04 to +0.06 Å for Zr–O (2.01 to 2.39 Å long, and changing most at 2.29) and −0.02 to +0.05 Å for Zr–N (2.09 to 2.26 Å long, and changing most at 2.24).", "For the three strongest lines, the sites with at least 15% of the kinetic energy are: Zr8 (20%) in the A line at 106 cm⁻¹; O4 (16%) in the A line at 519 cm⁻¹; none in the A line at 270 cm⁻¹. An element's sites are numbered in the structure's order."]}, "run_times": {"this_property": ["r²SCAN DFPT Γ-point phonons, permittivity and Born charges with their ground state (40 atoms, 3×3×3 k-mesh, further k-points of its own for the field's response): 5.8 min on 16 vCPUs (Intel Xeon 6975P-C).", "r²SCAN DFPT Raman tensors and χ⁽²⁾ with their ground state (40 atoms, 2×2×2 k-mesh, 3×3×3 k-mesh for the density and further k-points of its own for the field's response): 6.4 min on 16 vCPUs (AMD EPYC).", "Together these used 3.2 vCPU-hours."]}}